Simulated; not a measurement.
{"formula": "Rb3Pm2HoTe6", "space_group": "C2/m", "property": "refractive index and optical absorption", "method": {"name": "r²SCAN+rVV10 by independent particles, moved to HSE06's gap, without excitons, local fields, phonons or spin–orbit coupling", "program": "our DFT code", "known_error": "We have no test with 4f electrons held in the core, and in our tests on 54 other crystals with direct gaps over 1.2 eV, it missed the refractive index measured below the gap by 3% on average."}, "notes": ["If p, d or f levels of Te form a band edge, spin–orbit coupling mixes them, which can brighten a weak or forbidden transition, though not one that parity forbids. The 4f electrons of Pm and Ho are held in the core, so every transition from or to them is missing, and the real crystal can absorb light below these onsets.", "Spin–orbit coupling, which is left out, may lower the onsets.", "The onsets share the error of HSE06's gap. In our tests on six semiconductors with 4f electrons in the core, HSE06's gap was narrower than the measured one, mostly an edge of absorption, by 0.35 eV on average and by up to 0.6.", "Coordinates of k are in the reciprocal axes of the conventional cell.", "The remaining notes are on the crystal's structure and ground state.", "Pm and Ho are calculated as trivalent, with their 4f electrons held in the core, so those moments and levels are left out. Their PAW files are pslibrary's, regenerated with an added f projector that was set by agreement with VASP.", "The ground state leaves out spin–orbit coupling, which may narrow its gap.", "The gap in r²SCAN+rVV10 is typically 20 to 30% too narrow, by our tests."], "values": {"refractive_index_at_long_wavelengths": 2.48, "electronic_permittivity": 6.14, "refractive_index_at_589_nm": 2.79, "refractive_index_at_589_nm_by_polarisation": {"perpendicular to the ab plane": 2.58, "along b": 2.89, "along a": 2.89}, "birefringence_at_long_wavelengths": 0.164, "birefringence_at_589_nm": 0.304, "abbe_number": null, "onset_of_direct_absorption_at_1_per_μm_eV": 2.75, "onset_above_band_gap_eV": 0.83, "onset_of_direct_absorption_at_10_per_μm_eV": 2.85, "direct_absorption_at_589_nm_per_μm": 0, "efficiency_of_an_ideal_solar_cell_0.5_μm_thick_by_direct_absorption_percent": 5.3}, "structure": {"cell": {"a": 7.865, "b": 13.622, "c": 8.839, "beta": 107.26}, "sites": [["Rb", "2a", 0, 0, 0], ["Rb", "4g", 0, 0.3309, 0], ["Pm", "4h", 0, 0.1663, 0.5], ["Ho", "2d", 0, 0.5, 0.5], ["Te", "4i", 0.2424, 0, 0.7054], ["Te", "8j", 0.2312, 0.3369, 0.7043]], "relaxed_in": "r²SCAN+rVV10", "starting_structure": "a calculated one from the Alexandria database"}, "ground_state": {"method": "r²SCAN+rVV10", "program": "our DFT code", "energy_above_hull_meV_per_atom": 2, "magnetic_order_without_4f_moments": "none"}, "notes_on_the_results": {"notes": ["Every transition is moved up by 0.41 eV, which makes the least direct gap 2.53 eV, as in HSE06. The band gap in HSE06 is 1.91 eV, and without phonons nothing is absorbed between the two.", "The transition across r²SCAN+rVV10's least direct gap, at a point near k = (0, 0.83, 0), is forbidden or nearly so: its Kane energy 2|p|²/m is under 0.01 eV. The first transition at that point whose mean Kane energy is 1 eV or more lies 0.43 eV higher.", "The polarisations' onsets lie close together: their spread, from where one reaches 1 per μm to where all do, is 0.07 eV.", "Up to 10 eV, the mean ε₂, smoothed by 0.1 eV, has peaks of 11 at 3.1 eV and 8.8 at 5.2 eV.", "The mean index rises by 0.4152 from 656 to 486 nm, for an Abbe number of 4.3, which doesn't count, since the crystal absorbs at or near those wavelengths.", "Sunlight (AM1.5G) offers 16.6 mA/cm² above the band gap of 1.91 eV, of which a film 500 nm thick on a mirror, with no reflection at its front, absorbs 3.7 by direct transitions. With only the radiative loss of a perfect absorber with that gap, a film's efficiency would be 5.3%. With so indirect a gap a real film also absorbs with a phonon's help, as silicon does, and could be far more efficient."]}, "run_times": {"this_property": ["Our DFT code, HSE06 single point with band energies (12 atoms, 3×3×3 k-mesh, bands at 8 k-points): 6.3 min on 16 vCPUs (Intel Xeon).", "Our DFT code, r²SCAN+rVV10 single point with independent-particle optics (12 atoms, 36 k-points, 170 bands, k·p interpolation between the k-points): 1.9 min on 4 vCPUs (Intel Xeon).", "Our DFT code, r²SCAN+rVV10 single point with independent-particle optics (12 atoms, 36 k-points, 1 k-point for the optics, 41 empty bands): 50 s on 4 vCPUs (Intel Xeon).", "Together these used 1.9 vCPU-hours."]}}